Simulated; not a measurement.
{"formula": "SrAgP", "space_group": "P6_3/mmc", "property": "doping limits", "method": {"name": "r²SCAN supercells of the charged native defects, at one k-point, corrected for their size, and set against HSE06's band edges", "program": "VASP 6.6.1, with our DFT code for the band edges and the permittivity, and pydefect 0.10.1 for the correction", "known_error": "Where two crystals' limits differed by 0.75 eV or more, the one with the lower value had reached the higher measured carrier density in 26 of 26 p-type pairs, mostly against three oxides, and 36 of 47 n-type ones, and in wide gaps the limits can be too hopeful by 0.7 eV or more."}, "notes": ["The limits are from vacancies of Sr, Ag and P; interstitial Sr, Ag and P; the antisites P on Sr, P on Ag, Sr on P, Sr on Ag, Ag on P and Ag on Sr. Net charges are in brackets, with any spin. With its electrons paired, each is taken at its usual charges, or, if it has none, at growing charges of both signs, up to one that is too great for it, and beyond 4 only as far as its ions' full charges lead. Unpaired electrons are tried where one of those states has a level for them. A listed state needn't be the defect's stable one anywhere in the gap, and at a high charge may include carriers that the host traps beside it. The supercell has 48 atoms, and its images lie 11.3 Å apart. There, at one mean-value k-point, away from Γ, VASP relaxed 83 defect structures with PBEsol, and then, with r²SCAN, each defect's best at each charge that it held. A relaxation stops, often at its first step in the second functional, once it is predicted to gain under 4 meV more in the first or 8 meV in the second, and that gain is counted. One that runs out of steps may have up to 50 meV left. The size correction (after Kumagai and Oba) uses a static permittivity of 20 to 24 by axis.", "A limit is the Fermi level at which the first of these native defects costs nothing, and says nothing of whether a dopant dissolves or is shallow."], "structure": {"cell": {"a": 4.407, "c": 8.321}, "sites": [["Sr", "2a", 0, 0, 0], ["Ag", "2c", "1/3", "2/3", 0.25], ["P", "2d", "1/3", "2/3", 0.75]], "relaxed_in": "r²SCAN", "starting_structure": "a measured one from the Crystallography Open Database"}, "values": {"host_band_gap_eV": 0.89, "p_type_limit_above_valence_band_eV": -1.42, "n_type_limit_below_conduction_band_eV": 0.53, "growth_for_these_limits": "the best for each doping"}, "ground_state": {"method": "r²SCAN", "program": "our DFT code", "energy_above_hull_meV_per_atom": 0, "magnetic_order": "none"}, "notes_on_the_results": {"notes": ["Aligned by the mean electrostatic potential, HSE06's valence-band top lies 0.28 eV below r²SCAN's, and its conduction-band bottom 0.03 eV above r²SCAN's, whose gap is 0.58 eV with the supercell's settings. The chemical potentials are bounded by the crystal's competing phases, calculated in our DFT code with r²SCAN at 0 K. Any lower form of its own formula is ignored.", "p-type limit: −1.42 eV, counted from the valence-band top into the gap, and so inside the band. Only with the Fermi level there would P on Ag (2+) and Ag on P (2+) cost nothing. This is in the growth that favours p-type doping most, with chemical potentials, counted from the elements at 0 K, of −2.22 eV for Sr, 0.00 eV for Ag and −0.45 eV for P, in equilibrium with elemental Ag.", "In that growth, with the Fermi level at the valence-band top, the formation energies, in the order in which the donors would pin it, are 2.85 eV for P on Ag (2+), 2.85 eV for Ag on P (2+), 4.33 eV for the P vacancy (3+), 3.33 eV for the P vacancy (2+, spin 1/2), 2.24 eV for Ag on P (+, spin 1/2), 2.31 eV for interstitial Ag (+), 4.92 eV for interstitial Sr (2+), 7.40 eV for Sr on P (3+), 2.57 eV for the P vacancy (+), 2.80 eV for Sr on Ag (+), 3.22 eV for interstitial P (+), 7.19 eV for Sr on P (2+, spin 1/2), 3.93 eV for P on Sr (+), 5.49 eV for interstitial Sr (+, spin 1/2) and 7.44 eV for Sr on P (+). Where a defect costs more at a greater charge, by these energies it never takes that charge with the Fermi level in the gap. P on Ag (2+) has 3 P at 2.30 to 2.46 Å, where Ag had 3 P at 2.54 Å, and lies 0.3 Å off the site.", "n-type limit: 0.53 eV, counted from the conduction-band bottom into the gap. With the Fermi level there, the Ag vacancy (−) costs nothing. This is in the growth that favours n-type doping most, with chemical potentials, counted from the elements at 0 K, of −1.08 eV for Sr, 0.00 eV for Ag and −1.59 eV for P, in equilibrium with elemental Ag and solid SrAg₅ from the Materials Project.", "In that growth, with the Fermi level at the conduction-band bottom, the formation energies, in the order in which the acceptors would pin it, are −0.53 eV for the Ag vacancy (−), 0.81 eV for the Sr vacancy (2−), 1.34 eV for Ag on P (3−, spin 1/2), 1.91 eV for Ag on P (4−), 1.14 eV for Ag on P (2−, spin 1), 2.13 eV for interstitial P (3−), 3.73 eV for P on Sr (5−), 2.47 eV for P on Sr (3−), 2.10 eV for interstitial P (2−, spin 1/2), 1.19 eV for Ag on P (−, spin 1/2), 1.61 eV for Ag on Sr (−), 3.38 eV for P on Sr (2−, spin 1/2), 1.97 eV for interstitial P (−), 2.01 eV for the P vacancy (−), 6.38 eV for Sr on P (3−), 6.01 eV for Sr on P (2−, spin 1/2), 4.60 eV for P on Sr (−) and 5.73 eV for Sr on P (−). Where a defect costs more at a greater charge, by these energies it never takes that charge with the Fermi level in the gap. Around the Ag vacancy (−), its 3 nearest P (at first 2.54 Å away) move about 0.05 Å outwards.", "Interstitial P (3+), interstitial P (2+), P on Sr (3+), P on Sr (2+), P on Ag (4+), P on Ag (+), P on Ag (3+), Sr on P (5+), Sr on P (4+), Ag on P (4+) and Ag on P (3+) are left out, since each doesn't hold that charge here, and takes electrons from the valence band or from distant atoms. The P vacancy (3−), the P vacancy (2−) and P on Sr (4−) are left out, since each doesn't hold that charge here, and gives electrons to the conduction band or to distant atoms. Whether a defect holds a charge was tested only in PBEsol or r²SCAN, so a state that is left out might be held with the Fermi level between r²SCAN's band edge and HSE06's. The p-type limit lies beyond r²SCAN's own band edge, so such a state could pin the Fermi level sooner. A hole or an electron in a wide orbital that is made of a band's own states is taken to move with that band's edge from r²SCAN to HSE06. The formation energies above include that change, which is 0.55 eV for the P vacancy (3+), 0.28 eV for the P vacancy (2+, spin 1/2), 0.03 eV for interstitial Sr (+, spin 1/2), 0.55 eV for P on Sr (+), 0.55 eV for P on Ag (2+), 0.55 eV for Ag on P (2+), 0.06 eV for the P vacancy (−), 0.03 eV for interstitial P (2−, spin 1/2), 0.55 eV for P on Sr (−), 0.06 eV for P on Sr (5−), 0.28 eV for P on Sr (2−, spin 1/2), 0.06 eV for Sr on P (−), 0.13 eV for Sr on P (3−), 0.10 eV for Sr on P (2−, spin 1/2), 0.03 eV for Ag on P (2−, spin 1), 0.13 eV for Ag on P (4−), 0.03 eV for Ag on P (−, spin 1/2) and 0.03 eV for Ag on P (3−, spin 1/2). Far inside a band, a charge state that wasn't calculated can form first. So may one that the defect doesn't hold at the band's edge. Such a limit can therefore be too hopeful, by up to about 1 eV.", "The remaining notes are on the crystal's structure and ground state.", "At its size, the gap in r²SCAN is typically 20 to 40% too narrow, by our tests, and can be under half the real one."]}, "run_times": {"this_property": ["Our DFT code, r²SCAN single point (6 atoms, 75 k-points): 5 s on 4 vCPUs (AMD EPYC).", "Our DFT code, HSE06 single point with band energies (6 atoms, 144 k-points, bands at 1 k-point): 20 s on 16 vCPUs (AMD EPYC).", "Our DFT code, r²SCAN single point with band energies (6 atoms, 196 k-points, bands at 4 k-points): 8 s on 4 vCPUs (AMD EPYC).", "Our DFT code, r²SCAN DFPT Γ-point phonons, permittivity and Born charges with their ground state (6 atoms, 405 k-points, further k-points of its own for the field's response): 49 s on 16 vCPUs (AMD EPYC).", "pydefect, finite-size charge corrections, 119 runs: 1 to 3 s each on 4 vCPUs, summing to 4.5 min.", "Its runs, timed or not, include those on the perfect crystal, and any on an element, but not those behind its hull of competing phases."]}}